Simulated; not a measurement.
{"formula": "Al3BC3", "space_group": "P6_3cm", "property": "point defect", "of": {"defect": "B on Al's site", "site": ["Al", "4b", "1/3", "2/3", 0.0288]}, "method": {"name": "r²SCAN supercell at one k-point, searched from several starting structures in PBEsol, corrected for its size, and set against HSE06's band edges", "program": "VASP 6.6.1, with our DFT code for the band edges and the permittivity, and pydefect 0.10.1 for the correction"}, "notes": ["The remaining notes are on the crystal's structure and ground state.", "The gap in r²SCAN is typically 20 to 30% too narrow, by our tests."], "caution": "Some of these results are doubtful; see the notes after them.", "values": {"host_band_gap_eV": 2.58, "stable_charges": [0], "transition_levels": [], "formation_energy_with_fermi_level_at_valence_band_top_eV": {"+2": 2.48, "+1": 1.95, "0": 1.67}, "formation_energy_with_fermi_level_in_mid_gap_eV": 1.67, "growth_for_these_energies": {"favours_the_defect": "most", "chemical_potentials_from_elements_at_0_K_eV": {"B": -0.16, "Al": -0.46}, "in_equilibrium_with": ["elemental C", "solid B₄C from the Materials Project"]}, "opposite_growth": {"chemical_potentials_from_elements_at_0_K_eV": {"B": -0.38, "Al": -0.39}, "in_equilibrium_with": ["solid Al₄C₃ from the Materials Project"], "adds_to_formation_energy_eV": 0.29}}, "structure": {"cell": {"a": 5.901, "c": 15.854}, "sites": [["Al", "2a", 0, 0, 0], ["Al", "4b", "1/3", "2/3", 0.0288], ["Al", "6c", 0.3201, 0, 0.1442], ["Al", "6c", 0.3474, 0, 0.8894], ["B", "2a", 0, 0, 0.2767], ["B", "4b", "1/3", "2/3", 0.2608], ["C", "2a", 0, 0, 0.186], ["C", "2a", 0, 0, 0.3665], ["C", "4b", "1/3", "2/3", 0.1702], ["C", "4b", "1/3", "2/3", 0.3512], ["C", "6c", 0.3331, 0, 0.0169]], "relaxed_in": "r²SCAN", "starting_structure": "a calculated one from the Alexandria database"}, "ground_state": {"method": "r²SCAN", "program": "our DFT code", "energy_above_hull_meV_per_atom": 0, "magnetic_order": "none"}, "notes_on_the_results": {"notes": ["Charges from +2 to −2 were calculated, in a supercell of 126 atoms whose images lie 10.2 Å apart. There, at one mean-value k-point, away from Γ, VASP relaxed 17 defect structures with PBEsol, and then, with r²SCAN, the best at each charge that the defect held. A relaxation stops, often at its first step in the second functional, once it is predicted to gain under 4 meV more in the first or 8 meV in the second, and that gain is counted. One that runs out of steps may have up to 50 meV left. The size correction (after Kumagai and Oba) uses a static permittivity of 8.8 to 16.7 by axis. Of three sites it is on the one that is lowest at a charge of 0, by 0.32 and 0.53 eV in PBEsol. Its other charges were started only there, and on another site its levels may differ. Of the four sites that Al has, only three were calculated.", "Aligned by the mean electrostatic potential, HSE06's valence-band top lies 0.43 eV below r²SCAN's, and its conduction-band bottom 0.04 eV above r²SCAN's, whose gap is 2.10 eV with the supercell's settings. Unless it is said below, a deep level stays put while those edges move, so its depth changes by that edge's shift.", "The defect is neutral at every Fermi level, with no level in the gap. No positive state was found to be stable in the gap (though the crossing (+1/0) lies only 0.28 eV inside the valence band).", "At a charge of 0, it has 3 C at 1.69 Å, where Al had 4 C at 1.98 to 2.24 Å (of which 1 C is now 2.68 Å away).", "At a charge of +2 and +1, where it isn't stable, the last carriers may be the band's own, which only so small a cell holds near the defect. An electron that might trap itself beside it wasn't sought. Only the nearest neighbours are listed, so longer bonds may be left out. HSE06 often makes so wide a gap too narrow, by a few tenths of an eV or, in the widest, by over 2 eV, so levels may lie further from one edge or both than is given, and one just inside the true gap may be missed. The edges' error also passes into the formation energies of charged states, and of those with a shallow or localised carrier."], "on_the_method": {"known_error": "This sort of defect wasn't checked systematically, but donors' levels deeper than 0.1 eV were 0.4 eV from measured ones on average, and anion vacancies' 0.6 eV; formation energies were 0.5 eV off for Schottky and Frenkel pairs, nearly all in halides, and a like calculation of neutral oxygen vacancies was 0.8 eV off."}}, "run_times": {"this_property": ["Our DFT code, r²SCAN single point (42 atoms, 32 k-points): 20 s on 4 vCPUs (Intel Xeon).", "Our DFT code, HSE06 single point with band energies (42 atoms, 32 k-points, bands at 1 k-point): 2.8 min on 16 vCPUs (Intel Xeon).", "Our DFT code, r²SCAN single point with band energies (42 atoms, 50 k-points, bands at 4 k-points): 18 s on 16 vCPUs (Intel Xeon).", "Our DFT code, r²SCAN DFPT Γ-point phonons, permittivity and Born charges with their ground state (42 atoms, 50 k-points, further k-points of its own for the field's response): 4.0 min on 16 vCPUs (Intel Xeon).", "pydefect, finite-size charge corrections, 17 runs: 2 to 6 s each on 4 vCPUs (AMD EPYC), summing to 67 s.", "Its runs, timed or not, include those on the perfect crystal, and any on an element, but not those behind its hull of competing phases."]}}